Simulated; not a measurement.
{"formula": "CoPd3Cu2", "space_group": "P4/mmm", "property": "relaxed structure and formation energy", "method": {"name": "r²SCAN", "program": "dft", "known_error": "On magnetic metals in our tests, it missed measured formation enthalpies by 0.08 eV per atom and volumes by 2% on average. Its competing phases and elements may have used any of our builds. Put on one zero, their energies agreed within 0.13 meV per atom in nine of ten, but about one magnetic run in fifty ended in another state."}, "notes": ["A learned potential took the relaxation's first steps, and DFT finished it. No distortion of lower symmetry was looked for, except any that an order of spins or orbitals brings, so the crystal may be unstable against one.", "The hull is built from a list of measured and predicted phases of these elements, in the same method. Most of those were relaxed by a learned potential and then loosely by DFT, which in a few left the potential's cell as it was.", "In our tests the cohesive energies of 22 transition metals missed by 0.4 eV per atom on average, and a compound carries its elements' errors in proportion.", "The states at the Fermi level are averaged over about 0.1 eV.", "A label such as Pd1 counts that element's sites, in the structure's order.", "The formation energy is relative to ferromagnetic fcc Co (lower in r²SCAN than its usual form), fcc Pd (ferromagnetic in r²SCAN, unlike the real metal; the moments lower that metal by about 10 meV per Pd atom) and fcc Cu.", "Our list of phases has no other structure of this formula, so none was compared.", "r²SCAN puts the magnetic metals Cr, Fe and Co too low in energy beside many of their compounds, so one that has been made can seem unstable, most of all where that element is among its competing phases. In our tests, the formation energies of CoSb, Co₂P, Zr₂Co, HfCo₂, FeGe, FeSi and Cr₃Si lay about 0.1 to 0.2 eV per atom above measured ones, but those of Pt's alloys with Cr or Fe (CrPt₃, FePt, FePt₃ and Fe₃Pt) lay about as far below.", "r²SCAN can give a metal moments that are too large, or that the real one lacks, and can choose the wrong order."], "caution": "Some of these results are doubtful; see the notes after them.", "values": {"formation_energy_eV_per_atom": -0.06, "energy_above_hull_meV_per_atom": 29, "cohesive_energy_eV_per_atom": 4.2, "band_gap_eV": 0.0, "states_at_fermi_level_per_eV_per_atom": 0.63, "unenhanced_sommerfeld_coefficient_mJ_per_K2_per_mol_of_atoms": 1.48, "density_g_per_cm3": 10.51, "volume_Å3_per_atom": 13.31, "magnetic_order": "antiferromagnetic", "kind_of_order_is_decided_in_this_method": false, "net_moment_μB_per_formula_unit": 0.0, "dimensions_of_bonding": 3, "is_polar": false, "nearest_neighbours_Å": {"Pd–Cu": 2.59, "Co–Pd": 2.6}, "neighbours": {"Co": "8 Pd at 2.60 Å and 4 Co at 2.81 Å [cuboctahedron]", "Pd1": "8 Cu at 2.59 Å and 4 Pd at 2.81 Å [cuboctahedron]", "Pd2": "4 Co at 2.60 Å, 4 Cu at 2.62 Å and 4 Pd at 2.81 Å [cuboctahedron]", "Cu": "8 Pd (4 at 2.59 and 4 at 2.62 Å) and 4 Cu at 2.81 Å [cuboctahedron]"}, "shortest_distances_of_other_pairs_Å": {"Co–Cu": 3.39}, "lowest_mixture_of_other_formulas": [{"formula": "PdCu", "space_group": "Pm-3m", "share_of_atoms": 0.667, "formation_energy_eV_per_atom": -0.124, "structure_is_from": "the Materials Project"}, {"formula": "CoPd2", "space_group": "I4/mmm", "share_of_atoms": 0.25, "formation_energy_eV_per_atom": -0.025, "structure_is_from": "Alexandria"}, {"formula": "Co", "share_of_atoms": 0.083}], "energy_above_that_mixture_meV_per_atom": 29}, "structure": {"cell": {"a": 2.809, "c": 10.117}, "sites": [["Co", "1a", 0, 0, 0], ["Pd", "1d", 0.5, 0.5, 0.5], ["Pd", "2h", 0.5, 0.5, 0.1662], ["Cu", "2g", 0, 0, 0.3354]], "relaxed_in": "r²SCAN", "before_relaxation": {"source": "a calculated one from the Alexandria database", "space_group": "P4/mmm", "cell": {"a": 2.768, "c": 10.712}, "sites": [["Co", "1a", 0, 0, 0], ["Pd", "1d", 0.5, 0.5, 0.5], ["Pd", "2h", 0.5, 0.5, 0.1632], ["Cu", "2g", 0, 0, 0.3329]]}}, "notes_on_the_results": {"notes": ["The magnetic order is undecided, since the lowest states are too close to rank with confidence.", "The search for the ground state has two passes, and its times and messages cover both. That descent is used where it ends clearly lower. The competing phases had no such descent, so a magnetic one may have a lower state too, which would raise the crystal against it.", "The filling of the orbitals can lower the symmetry, and so split sites and k-points that would be equivalent. The space group, polarity and names of k-points here are those of the structure with any slight distortion averaged out."]}, "run_times": {"relaxation_and_ground_state": ["The learned potential PET-OMat, first guess at the structure, which DFT may not use (6 atoms): 8 s on 4 vCPUs (Intel Xeon).", "r²SCAN single point, 9 runs: from 7 s (6 atoms, 128 k-points, spin-polarised) to 35 s (12 atoms, 288 k-points, spin-polarised, light settings) on 4 vCPUs (AMD EPYC), summing to 3.1 min.", "r²SCAN single point, 5 runs (spin-polarised, light settings): from 16 s (12 atoms, 300 k-points) to 42 s (24 atoms, 144 k-points) on 16 vCPUs (AMD EPYC), summing to 2.5 min.", "r²SCAN relaxation (6 atoms, 484 k-points, spin-polarised, 5 steps): 14 s on 16 vCPUs (AMD EPYC).", "r²SCAN single point (6 atoms, 1,296 k-points, spin-polarised): 74 s on 4 vCPUs (AMD EPYC).", "r²SCAN single point (12 atoms, 648 k-points, spin-polarised): 36 s on 16 vCPUs (AMD EPYC).", "r²SCAN relaxation (12 atoms, 648 k-points, spin-polarised, 5 steps): 1.9 min on 16 vCPUs (AMD EPYC).", "r²SCAN relaxation, 2 runs (spin-polarised): 5.5 min (6 atoms, 1,296 k-points, 3 steps) and 13 min (12 atoms, 648 k-points, 5 steps) on 4 vCPUs (Intel Xeon).", "r²SCAN search for the lowest filling of the orbitals, 2 runs (spin-polarised): 65 s (6 atoms, 1,296 k-points) and 3.2 min (12 atoms, 648 k-points) on 4 vCPUs (Intel Xeon).", "r²SCAN relaxation, 5 runs (spin-polarised): from 82 s (12 atoms, 242 k-points, 7 steps) to 7.7 min (12 atoms, 648 k-points, 6 steps) on 4 vCPUs (Intel Xeon), summing to 14 min.", "r²SCAN single point, 2 runs (12 atoms, 648 k-points, spin-polarised): 1.7 to 2.0 min each on 4 vCPUs (Intel Xeon).", "r²SCAN single point with band energies (12 atoms, 648 k-points, bands at 155 k-points, spin-polarised): 2.4 min on 4 vCPUs (Intel Xeon).", "Together these used 4.5 vCPU-hours."]}}